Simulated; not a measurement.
{"formula": "CoAl", "space_group": "Pm-3m", "property": "dilute substitutional solute", "of": {"solute": "Ba"}, "method": {"name": "r²SCAN supercell, relaxed in a fixed cell and corrected for its strain", "program": "dft", "known_error": "In pure non-magnetic metals, plain r²SCAN missed 22 measured heats of solution by 0.13 eV on average and up to 0.5, 32 changes of volume by 0.6 Å³ and up to 3.8, with transition metals' the worst, and 18 bindings with a vacancy by 0.07 eV and up to 0.2, and all three heats at saturation were 0.3 to 0.7 eV too high; no compound was checked; no magnet was checked in this functional."}, "notes": ["One atom of Ba took the place of one of Al or Co in an antiferromagnetic supercell of 64 atoms that repeats every 9.8 Å, and the atoms were relaxed in the fixed cell. Each of two unlike sites was calculated.", "The remaining notes are on the crystal's structure and ground state.", "r²SCAN can give a metal moments that are too large, or that the real one lacks, and can choose the wrong order."], "caution": "Some of these results are doubtful; see the notes after them.", "values": {"replaces": "Al", "heat_of_solution_from_its_element_eV": 7.12, "chemical_potential_of_the_replaced_atom_for_that_heat_from_its_element_eV": -1.07, "heat_of_solution_at_saturation_eV": 7.12, "change_of_volume_Å3_per_solute_atom": 18.9}, "structure": {"cell": {"a": 2.834}, "sites": [["Co", "1a", 0, 0, 0], ["Al", "1b", 0.5, 0.5, 0.5]], "relaxed_in": "r²SCAN", "starting_structure": "a calculated one from the Materials Project"}, "ground_state": {"method": "r²SCAN", "program": "dft", "energy_above_hull_meV_per_atom": 0, "magnetic_order": "antiferromagnetic"}, "notes_on_the_results": {"notes": ["Its heat of solution on Al is 7.12 eV, counted from bcc Ba (space group Im-3m). That is for the growth of the host that favours the solute most, with a chemical potential, counted from the element at 0 K, of −1.07 eV for Al, in equilibrium with elemental Co. The heat would be 8.78 eV on Co, in the growth that favours each. So those differences needn't be site preferences. The Ba prefers the site of Al to that of Co by 2.49 eV where the host is grown poorest in Al, and the site of Al to that of Co by 0.82 eV where it is poorest in Co. None of the compounds of Ba that were calculated would form first in that growth, so the heat at saturation is the same. The higher the heat at saturation, the less dissolves.", "With the Ba on Al, relaxing moves the nearest atoms: 8 Co by 0.11 Å outwards; 6 Al by 0.11 Å outwards. The Ba stays on the site, and as nearest neighbours has 8 Co at 2.57 Å and 6 Al at 2.92 to 2.99 Å. By the cell's stress and the host's bulk modulus, each atom of Ba would swell the crystal by 18.9 Å³, or 167% of a mean atom's volume. For the fixed cell's strain, 0.18 eV has been taken off its energy there. For a large misfit, larger cells changed the heats by up to 0.2 eV in our three tests, and may change them by more. The Ba has next to no moment.", "With the Ba on Co, a check fails. It changes the moments of atoms over 5.6 Å away by up to 0.5 μB, so the supercell has left the crystal's magnetic state. That bears only on a much dearer site's figure.", "No site between the atoms was calculated. Each cell was relaxed again after the Ba had been pushed 0.3 Å off its place, so that no symmetry could hold it. That gained no more than 0.02 eV. A lower form may still have been missed. Zero-point motion and the entropy of vibrations are left out.", "The remaining notes are on the crystal's structure and ground state.", "In its magnetic order, a distortion strains the crystal by up to 1.7%, which is averaged out in the structure that is given."]}, "run_times": {"this_property": ["Choice of a supercell: 4 s on 16 vCPUs (AMD EPYC).", "r²SCAN single point, 3 runs (4 atoms, 3,072 k-points, spin-polarised): 14 to 16 s each on 4 vCPUs (AMD EPYC), summing to 46 s.", "r²SCAN single point, 2 runs (64 atoms, 192 k-points, spin-polarised): 2.4 to 9.3 min each on 16 vCPUs (AMD EPYC).", "r²SCAN relaxation in a fixed cell, 6 runs (64 atoms, 3×3×3 k-mesh, spin-polarised): from 46 s (4 steps) to 4.5 min (6 steps) on 16 vCPUs, summing to 13 min.", "Together these used 6.6 vCPU-hours.", "Its runs, timed or not, include those on the perfect crystal, but not any shared ones behind its elements' energies and its competing phases."]}}